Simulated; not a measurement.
{"formula": "Cs2Mo7O22", "space_group": "C2/c", "property": "relaxed structure and formation energy", "method": {"name": "r²SCAN", "program": "dft", "known_error": "On oxides and halides in our tests, it missed measured formation enthalpies by 0.07 eV per atom and volumes by 1% on average. Its competing phases and elements may have used any of our builds. Put on one zero, their energies agreed within 0.13 meV per atom in nine of ten, but about one magnetic run in fifty ended in another state."}, "notes": ["A learned potential took the relaxation's first steps, and DFT finished it. No distortion of lower symmetry was looked for, except any that an order of spins or orbitals brings, so the crystal may be unstable against one.", "The hull is built from a list of measured and predicted phases of these elements, in the same method. Most of those were relaxed by a learned potential and then loosely by DFT, which in a few left the potential's cell as it was.", "In our tests the cohesive energies of 22 transition metals missed by 0.4 eV per atom on average, and a compound carries its elements' errors in proportion.", "A label such as Mo1 counts that element's sites, in the structure's order.", "The formation energy is relative to bcc Cs, bcc Mo and O₂ molecules.", "Our list of phases has no other structure of this formula, so none was compared.", "In a wide-gap oxide of Ti, V, Nb, Ta, Mo or W, the gap in r²SCAN is typically 0 to 15% below the measured edge of absorption, by our tests."], "structure": {"cell": {"a": 22.063, "b": 5.505, "c": 19.591, "beta": 124.51}, "sites": [["Cs", "8f", 0.1507, 0.1629, 0.1742], ["Mo", "4e", 0, 0.1237, 0.25], ["Mo", "8f", 0.0387, 0.2441, 0.9056], ["Mo", "8f", 0.1627, 0.357, 0.8618], ["Mo", "8f", 0.1906, 0.3142, 0.5268], ["O", "8f", 0.0153, 0.0194, 0.1677], ["O", "8f", 0.0216, 0.4751, 0.6423], ["O", "8f", 0.0374, 0.1938, 0.9904], ["O", "8f", 0.0759, 0.198, 0.8204], ["O", "8f", 0.0754, 0.3129, 0.3035], ["O", "8f", 0.1303, 0.0811, 0.4742], ["O", "8f", 0.1329, 0.4208, 0.9563], ["O", "8f", 0.1733, 0.394, 0.7827], ["O", "8f", 0.1913, 0.3439, 0.6141], ["O", "8f", 0.219, 0.3608, 0.4325], ["O", "8f", 0.226, 0.1301, 0.9194]], "relaxed_in": "r²SCAN", "before_relaxation": {"source": "a measured one from the Crystallography Open Database", "space_group": "C2/c", "cell": {"a": 21.54, "b": 5.537, "c": 18.91, "beta": 122.71}, "sites": [["Cs", "8f", 0.1548, 0.1559, 0.1767], ["Mo", "4e", 0, 0.1173, 0.25], ["Mo", "8f", 0.0347, 0.2501, 0.9062], ["Mo", "8f", 0.1625, 0.3568, 0.8624], ["Mo", "8f", 0.1891, 0.3116, 0.527], ["O", "8f", 0.0179, 0.018, 0.1653], ["O", "8f", 0.0265, 0.479, 0.6423], ["O", "8f", 0.0336, 0.205, 0.9941], ["O", "8f", 0.0743, 0.199, 0.8193], ["O", "8f", 0.0755, 0.307, 0.3033], ["O", "8f", 0.129, 0.077, 0.4788], ["O", "8f", 0.1301, 0.424, 0.957], ["O", "8f", 0.1749, 0.395, 0.7813], ["O", "8f", 0.1924, 0.347, 0.6189], ["O", "8f", 0.2192, 0.363, 0.4333], ["O", "8f", 0.2259, 0.133, 0.9192]]}}, "values": {"formation_energy_eV_per_atom": -2.142, "energy_above_hull_meV_per_atom": 4, "cohesive_energy_eV_per_atom": 5.47, "band_gap_eV": 3.12, "gap_is_direct": true, "least_direct_gap_eV": 3.12, "density_g_per_cm3": 4.37, "volume_Å3_per_atom": 15.81, "magnetic_order": "none", "dimensions_of_bonding": 3, "is_polar": false, "nearest_neighbours_Å": {"Mo–O": 1.69, "Cs–O": 3.01}, "neighbours": {"Cs": "9 O at 3.01 to 3.60 Å [2 more O at 3.82 to 3.92 Å]", "Mo1, Mo3 and Mo4": "6 O (4 at 1.71 to 1.98 and 2 at 2.28 to 2.41 Å) [MoO₆ octahedron, uneven bonds, angles 71 to 108°]", "Mo2": "6 O (2 at 1.69 to 1.70, 2 at 1.91 to 1.98 and 2 at 2.26 to 2.45 Å, the nearest two 103° apart) [MoO₆ octahedron, uneven bonds, angles 72 to 105°]", "O1": "2 Mo at 1.91 Å (122° apart) and 1 Cs at 3.02 Å", "O2 and O3": "1 Mo at 1.69 to 1.70 Å and 1 Cs at 3.01 to 3.23 Å", "O4": "3 Mo (1 at 1.83, 1 at 2.26 and 1 at 2.29 Å)", "O5, O6 and O11": "2 Mo (1 at 1.71 to 1.73 and 1 at 2.31 to 2.45 Å) (168 to 175° apart)", "O7 and O10": "3 Mo (2 at 1.91 to 1.98 and 1 at 2.28 to 2.32 Å, the nearest two 140 to 145° apart)", "O8": "1 Mo at 1.71 Å and 3 Cs (1 at 3.08, 1 at 3.49 and 1 at 3.60 Å)", "O9": "1 Mo at 1.71 Å and 3 Cs (1 at 3.28, 1 at 3.34 and 1 at 3.60 Å)"}, "shortest_distances_of_other_pairs_Å": {"Mo–Mo": 3.34}, "lowest_mixture_of_other_formulas": [{"formula": "Cs2Mo5O16", "space_group": "C2/c", "share_of_atoms": 0.742, "formation_energy_eV_per_atom": -2.172, "structure_is_from": "the Materials Project"}, {"formula": "MoO3", "space_group": "P2_1/c", "share_of_atoms": 0.258, "formation_energy_eV_per_atom": -2.069, "structure_is_from": "the Materials Project"}], "energy_above_that_mixture_meV_per_atom": 4}, "measured": ["Measured at an unlisted temperature: a = 21.540 Å, b = 5.537 Å, c = 18.910 Å and β = 122.71° (Gatehouse and Miskin, Acta Crystallographica B 31, 1293, 1975; COD 2106509). The relaxed volume is 3.3% larger. In the measured cell, the relaxed fractional coordinates put every atom within 0.15 Å of its measured place.", "Measured: volume 15.30 Å³/atom (diffraction)."], "notes_on_the_results": {"notes": ["Through their 6 O, Mo1, Mo3 and Mo4 each share edges with 2 Mo, and corners with 4 Mo (Mo–O–Mo 140 to 175°). Through its 6 O, Mo2 shares edges with 2 Mo, and corners with 2 Mo (Mo–O–Mo 145 to 175°). That count leaves out Cs.", "The MoO₃ in the mixture lies 28 meV per atom below a measured form, which is in space group Pnma (COD 9014987).", "The relaxed crystal is itself among the listed phases, one from the Materials Project, and the Materials Project or the COD lists a sample in its space group.", "No moments survive from a start with parallel spins.", "The band gap is direct, at Γ. The valence bands are as high at a point near k = (0.67, 0, −0.22), to within 0.01 eV. Here k is in the reciprocal axes of the conventional cell."]}, "run_times": {"relaxation_and_ground_state": ["The learned potential PET-MAD, first guess at the structure, which DFT may not use (62 atoms): 32 s on 4 vCPUs (AMD EPYC).", "r²SCAN single point, 2 runs (62 atoms): 16 s (12 k-points, spin-polarised) and 24 s (48 k-points) on 16 vCPUs.", "r²SCAN relaxation (62 atoms, 12 k-points, 8 steps): 35 s on 16 vCPUs (AMD EPYC).", "r²SCAN single point with band energies, 2 runs (62 atoms, 16 k-points): 25 s (bands at 21 k-points) and 55 s (bands at 59 k-points) on 16 vCPUs (Intel Xeon).", "Together these used 43 vCPU-minutes."]}}